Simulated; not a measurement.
{"formula": "Sc2CF2", "space_group": "P-3m1", "property": "point defect", "of": {"defect": "Fe on Sc's site"}, "method": {"name": "r²SCAN+rVV10 supercell at one k-point, searched from several starting structures in PBEsol, relaxed in VASP, given its energies by single points in our DFT code, corrected for its size, and set against HSE06's band edges", "program": "VASP 6.6.1 for the supercells' structures, with our DFT code for their energies, our DFT code for the band edges and the permittivity, and pydefect 0.10.1 for the correction", "known_error": "Twenty-nine levels of Ti to Cu, nearly all in tetrahedral semiconductors, were 0.2 eV from measured ones on average, but both in gaps of over 3.5 eV were 0.8 too high; formation energies were 0.5 eV off for Schottky and Frenkel pairs, nearly all in halides, and a like calculation of neutral oxygen vacancies was 0.8 eV off. All those tests but the oxygen vacancies' had VASP's energies for the supercells, and not our DFT code's. The cells weren't relaxed again in our DFT code, which would usually change the energies only slightly. A capture's relaxation and emission peak are more sensitive to that."}, "notes": ["Charges from +3 to −3 were calculated, in a supercell of 90 atoms whose images lie 9.9 Å apart. There, at one mean-value k-point, away from Γ, VASP relaxed 34 defect structures with PBEsol, and then, with r²SCAN+rVV10, the best at each charge that the defect held. A relaxation stops, often at its first step in the second functional, once it is predicted to gain under 4 meV more in the first or 8 meV in the second, and that gain is counted. One that runs out of steps may have up to 50 meV left. The size correction (after Kumagai and Oba) uses a static permittivity of 10 to 31 by axis.", "F₂ is taken as no richer than at 1000 K and 1 bar, and all else is at 0 K.", "The remaining notes are on the crystal's structure and ground state.", "The gap in r²SCAN+rVV10 is typically 20 to 30% too narrow, by our tests."], "caution": "Some of these results are doubtful; see the notes after them.", "structure": {"cell": {"a": 3.302, "c": 6.435}, "sites": [["Sc", "2d", "1/3", "2/3", 0.1954], ["C", "1a", 0, 0, 0], ["F", "2d", "1/3", "2/3", 0.6367]], "relaxed_in": "r²SCAN+rVV10", "starting_structure": "a calculated one from the Open Quantum Materials Database"}, "values": {"host_band_gap_eV": 1.85, "stable_charges": [2, 1, 0, -1], "further_charges_may_be_stable": true, "transition_levels": [{"charges": "+2/+1", "above_valence_band_eV": 0.36, "below_conduction_band_eV": 1.5}, {"charges": "+1/0", "above_valence_band_eV": 0.53, "below_conduction_band_eV": 1.33}, {"charges": "0/-1", "above_valence_band_eV": 1.11, "below_conduction_band_eV": 0.74}], "formation_energy_with_fermi_level_at_valence_band_top_eV": {"+3": 2.0, "+2": 1.52, "+1": 1.88, "0": 2.41, "-1": 3.52}, "formation_energy_with_fermi_level_in_mid_gap_eV": 2.41, "growth_for_these_energies": {"favours_the_defect": "most", "chemical_potentials_from_elements_at_0_K_eV": {"Fe": 0.0, "Sc": -1.68}, "in_equilibrium_with": ["elemental C", "elemental Fe", "solid ScF₃ from the Materials Project"]}, "unpaired_electrons": {"+2": null, "+1": null, "0": 5, "-1": 4}, "capture_of_a_carrier": {"charge_before": -1, "captures": "hole", "zero_phonon_line_eV": 1.11, "relaxation_energy_eV": 0.54, "mean_phonon_energy_meV": 63, "huang_rhys_factor": 8.6, "classical_barrier_to_nonradiative_capture_eV": 0.15, "emission_peak_if_radiative_eV": 0.57, "emission_width_at_300_K_eV": 0.48}}, "ground_state": {"method": "r²SCAN+rVV10", "program": "our DFT code", "energy_above_hull_meV_per_atom": 0, "magnetic_order": "none"}, "notes_on_the_results": {"notes": ["Aligned by the mean electrostatic potential, HSE06's valence-band top lies 0.21 eV below r²SCAN+rVV10's, and its conduction-band bottom 0.39 eV above r²SCAN+rVV10's, whose gap is 1.25 eV with the supercell's settings. Unless it is said below, a deep level stays put while those edges move, so its depth changes by that edge's shift.", "The formation energies and levels are from single points in our DFT code with r²SCAN+rVV10, at the same k-point, on the structures that VASP relaxed: the perfect cell's and the defect's at charges of +3, +2, +1, 0, −1, −2 and −3. The elements' energies are our DFT code's too, as the chemical potentials are. The structures, the spins, the orbitals that decide which states count and the relaxation that follows a capture are VASP's. So are r²SCAN's own gap and band edges above.", "At a charge of −1, with four unpaired electrons and 85% of the atoms' spin on one Fe, it has 3 C at 2.04 Å, where Sc had 3 F at 2.19 Å and 3 C at 2.28 Å (of which 3 F are now 2.80 Å away), and lies 0.5 Å off the site. At a charge of 0, with five unpaired electrons and 79% of the atoms' spin on one Fe, it has 3 C at 2.03 Å, where Sc had 3 F at 2.19 Å and 3 C at 2.28 Å (of which 3 F are now 2.66 Å away), and lies 0.5 Å off the site. At a charge of +1, with four unpaired electrons and 83% of the atoms' spin on one Fe, it has 3 C at 1.94 Å, where Sc had 3 F at 2.19 Å and 3 C at 2.28 Å (of which 3 F are now 2.54 to 2.72 Å away), and lies 0.6 Å off the site. At a charge of +2, with three unpaired electrons and 87% of the atoms' spin on one Fe, it has 3 C at 1.86 Å, where Sc had 3 F at 2.19 Å and 3 C at 2.28 Å (of which 3 F are now 2.58 to 2.61 Å away), and lies 0.6 Å off the site.", "At a charge of −1 the defect can capture a hole from the valence-band top, which frees 1.11 eV. The atoms then move, by 1.2 amu^½ Å in mass-weighted distance, and give 0.54 eV to phonons, so the emission peaks at 0.57 eV. Of that relaxation, 0.21 eV is the correction for the cell's size, mostly for the ions' polarisation beyond it. The motion and its forces are only those within the cell. By the forces that set off that motion, the phonons' mean energy is 63 meV, and so the Huang–Rhys factor is 8.6. That makes the band 0.44 eV wide at half its height in the cold, and 0.48 eV at 300 K. The two states' parabolas cross 0.15 eV up, which is the classical barrier to capture without light. Any error in HSE06's gap passes into these energies. Stiff modes rule the phonons' mean energy, so the Huang–Rhys factor is a lower bound. This isn't the light of a transition within Fe's own d or f shells, which wasn't calculated. In our tests in GaN, this method's emission peaks were 0.15 to 0.9 eV too low.", "Where Fe has a partly filled d or f shell, its levels are less sure, since r²SCAN misplaces such a shell. The spin isn't settled, since with two unpaired electrons the charge of +1 lies only about 0.06 eV higher than with four. At a charge of +3 a state with two unpaired electrons lay lowest in PBEsol, but had some of its charge in a band. So the one that was kept, with no unpaired electrons, may be an excited state, and that charge more stable than it seems. At a charge of −3 a state with four unpaired electrons lay lowest in PBEsol, but had some of its charge in a band. So the one that was kept, with no unpaired electrons, may be an excited state, and that charge more stable than it seems. At a charge of +2 a state with one unpaired electron lay lowest in PBEsol, but had some of its charge in a band. So the one that was kept, with three unpaired electrons, may be an excited state, and that charge more stable than it seems.", "These numbers aren't settled, and are only for information. With the Fermi level at the valence-band top, the formation energy came out at 5.59 eV at a charge of −2.", "With the Fermi level at the valence-band top, the formation energy is 8.41 eV at a charge of −3. By these runs that charge is never stable, and in a larger cell the defect may not keep it.", "The charge +1 is stable by only 0.09 eV, which is within this method's error, so it may not be stable at all. Only the nearest neighbours are listed, so longer bonds may be left out."]}, "run_times": {"this_property": ["Our DFT code, r²SCAN single point, 2 runs (5 atoms): 3 s (726 k-points) and 4 s (196 k-points) on 4 vCPUs (AMD EPYC).", "Our DFT code, r²SCAN single point with band energies, 2 runs (5 atoms, 196 k-points): 3 s (bands at 132 k-points) and 4 s (bands at 22 k-points) on 4 vCPUs (AMD EPYC).", "Our DFT code, HSE06 single point with band energies (5 atoms, 288 k-points, bands at 1 k-point): 20 s on 16 vCPUs (Intel Xeon).", "Our DFT code, r²SCAN single point with band energies (5 atoms, 375 k-points, bands at 4 k-points): 6 s on 4 vCPUs (Intel Xeon).", "Our DFT code, r²SCAN DFPT Γ-point phonons, permittivity and Born charges with their ground state (5 atoms, 288 k-points, further k-points of its own for the field's response): 47 s on 4 vCPUs (Intel Xeon).", "pydefect, finite-size charge corrections, 41 runs: 2 to 4 s each on 4 vCPUs (Intel Xeon), summing to 97 s.", "Our DFT code, r²SCAN+rVV10 single point, 8 runs (90 atoms, 1 k-point): from 81 s to 3.3 min (spin-polarised, charged cell) on 4 vCPUs (Intel Xeon), summing to 17 min.", "Our DFT code, r²SCAN+rVV10 single point with band energies (5 atoms, 375 k-points, bands at 4 k-points): 8 s on 4 vCPUs (Intel Xeon).", "Its runs, timed or not, include those on the perfect crystal, and any on an element, but not those behind its hull of competing phases."]}}